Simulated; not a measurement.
{"material": "amorphous Si₆₃Mg₃₇ oxide", "family": "silicate glasses and oxynitrides", "design": {"base": "Si", "second": "Mg", "second_percent": 37, "third": null, "third_percent": 0, "fourth": null, "fourth_percent": 0, "nitrogen": 0}, "nominal_atomic_percent": {"Mg": 14.07, "O": 61.98, "Si": 23.95}, "method": "One cell of this glass, which learned potentials quenched from the melt and DFT then relaxed. One cell's values scatter about the glass's. Springs kept the hot anions from pairing. So fast a quench leaves more disorder than a real glass has, and the composition may really crystallise or unmix. VASP then calculated the cells in r²SCAN+rVV10 at one k-point, without spin. A cell counts as relaxed if no force is over 0.15 eV/Å. A learned potential proposes how the ions follow a strain or a field, and directions in which it slides are pinned. That can leave one cell's modulus a fifth too high. The moduli are Voigt's averages, an upper bound. Neighbours are counted within 1.32 times the cation's usual distance to its three nearest anions, and their means are over the cations. The mean bond length averages each kind of bond's median. The formation energy is from the elements' crystals and molecules, whose runs had their own cutoff and k-meshes, with no correction. The electrons' responses are plain r²SCAN's. The spectrum is of independent electrons on a finer mesh, with the empty bands raised by HSE06's shift. Tauc's line is fitted where α is 30,000 to 200,000 per cm, and no gap is given where it ends well below the cells' lowest transitions. The index is at 633 nm, from ε∞ in a finite field, with that spectrum's dispersion.", "check_against_measurements": {"summary": "Against measurements on dense films and bulk glasses of oxides and oxynitrides, this method's mean error, and its root-mean-square error in a change, were: density 1% low and 5% (45 cases); Young's modulus 18% low and 21% (29 cases); index 1% high and 3% (34 cases); dielectric constant κ 3% low and 37% (76 cases); Tauc gap 13% low and 23% (31 cases, and 1 with no value). Over amorphous materials of all sorts, they were 1% high and 2% for 50 bond lengths, and 1% high and 13% for 53 coordination numbers. No formation energy or thermal conductivity was compared.", "properties": {"density": {"bar": "met", "least_change_taken_as_resolved": "12%"}, "Young's modulus": {"bar": "missed, with an error in a change of 21% (23% among films), against a bar of 11% and 64% for predicting no change", "least_change_taken_as_resolved": "26%"}, "refractive index": {"bar": "missed, with an error in a change of 4.1% among films, against a bar of 3.5% and 19% for predicting no change", "least_change_taken_as_resolved": "7%"}, "dielectric constant κ": {"bar": "missed, with an error in a change of 37% (45% among films), against a bar of 15% and 90% for predicting no change", "least_change_taken_as_resolved": "45%"}, "Tauc gap": {"bar": "missed, with an error in a change of 23%, against a bar of 9% and 39% for predicting no change", "least_change_taken_as_resolved": "26%"}, "mean bond length": {"bar": "missed, with an error in a change of 2.7% among films, against a bar of 2% and 22% for predicting no change", "least_change_taken_as_resolved": "4%"}, "mean coordination number": {"bar": "missed, with an error in a change of 13% (15% among films), against a bar of 10% and 69% for predicting no change", "least_change_taken_as_resolved": "17%"}}}, "atoms_in_the_cell": {"Mg": 14, "O": 62, "Si": 24}, "density_g_per_cm3": 2.708, "mean_coordination": 4.158, "mean_bond_length_angstrom": 1.777, "formation_energy_ev_per_atom": -2.956, "static_dielectric_constant": 6.481, "refractive_index": 1.576, "tauc_gap_ev": 6.07, "electronic_dielectric_constant": 2.453, "hse06_gap_between_levels_at_gamma_ev": 5.755, "failures": ["It gave no elastic constants. They came out unstable, which this method's noise can cause."], "structure_from_the_learned_potential": {"cubic_cell_side_angstrom": 10.735, "positions_angstrom": {"Mg": [[10.36, 5.802, 1.211], [1.802, 2.381, 4.239], [7.346, 9.269, 6.343], [5.352, 10.479, 8.252], [0.004, 1.166, 1.818], [5.74, 9.438, 0.916], [0.576, 9.197, 4.087], [6.497, 3.716, 8.651], [1.375, 8.271, 6.654], [3.979, 1.697, 2.328], [8.736, 6.186, 7.571], [0.032, 4.553, 9.538], [9.723, 2.51, 6.918], [10.313, 0.228, 9.664]], "O": [[5.808, 4.077, 5.469], [1.109, 4.681, 5.208], [3.601, 9.102, 4.418], [4.371, 10.288, 2.079], [4.746, 1.52, 10.538], [5.376, 9.558, 6.44], [7.541, 0.096, 2.896], [9.752, 1.673, 0.082], [10.515, 5.839, 3.112], [1.887, 9.057, 2.454], [0.419, 7.807, 0.424], [8.35, 8.03, 7.505], [1.14, 4.752, 0.392], [5.482, 7.321, 5.163], [1.026, 7.423, 4.903], [8.468, 2.492, 2.143], [2.564, 9.085, 10.602], [4.919, 5.795, 7.286], [0.961, 8.382, 8.483], [0.402, 1.828, 5.591], [7.296, 10.156, 8.282], [4.99, 5.363, 2.589], [4.929, 9.189, 9.774], [8.802, 8.608, 2.403], [10.188, 10.601, 3.21], [9.475, 9.104, 9.617], [7.725, 2.935, 7.011], [9.346, 4.241, 0.199], [6.114, 5.731, 0.298], [0.605, 10.496, 0.582], [1.027, 2.795, 2.359], [3.506, 6.952, 9.196], [4.685, 1.521, 7.713], [0.183, 3.962, 7.647], [0.708, 9.885, 5.864], [2.451, 5.061, 2.612], [4.136, 7.403, 0.902], [6.344, 7.696, 1.966], [8.461, 6.513, 0.916], [7.85, 6.331, 3.516], [2.651, 3.153, 6.651], [6.997, 1.961, 4.5], [2.256, 0.646, 7.191], [10.39, 0.838, 7.804], [4.767, 3.926, 9.471], [7.236, 7.838, 9.874], [3.679, 3.112, 3.663], [3.358, 7.847, 6.71], [7.653, 5.32, 9.009], [2.619, 2.38, 9.157], [7.228, 5.927, 6.054], [6.915, 0.07, 0.295], [2.551, 0.661, 3.464], [8.386, 4.022, 4.721], [10.064, 6.409, 9.22], [2.16, 5.645, 7.454], [8.522, 9.371, 4.892], [7.247, 2.653, 10.466], [3.176, 3.108, 0.9], [3.923, 5.483, 4.925], [5.981, 1.959, 1.979], [9.689, 6.087, 5.606]], "Si": [[6.256, 1.479, 0.367], [3.526, 6.491, 7.674], [8.751, 9.906, 3.436], [1.34, 9.126, 0.881], [7.447, 6.27, 10.288], [3.151, 1.917, 7.651], [3.188, 9.962, 3.104], [8.737, 2.82, 0.515], [0.729, 0.57, 6.59], [4.487, 8.5, 5.64], [7.288, 1.678, 2.943], [1.87, 3.938, 1.562], [7.919, 7.302, 2.254], [3.84, 2.855, 10.129], [3.772, 4.712, 3.522], [0.33, 6.02, 4.58], [5.3, 6.457, 1.475], [8.304, 5.632, 4.877], [3.796, 8.16, 10.203], [7.171, 3.228, 5.509], [5.442, 5.711, 5.718], [1.518, 4.317, 6.757], [10.653, 7.878, 9.534], [8.023, 8.852, 8.846]]}}, "structure_relaxed_by_dft": {"cubic_cell_side_angstrom": 10.716, "positions_angstrom": {"Mg": [[10.354, 5.808, 1.192], [1.787, 2.377, 4.23], [7.327, 9.263, 6.343], [5.34, 10.468, 8.237], [0.016, 1.171, 1.806], [5.743, 9.422, 0.916], [0.578, 9.186, 4.081], [6.468, 3.72, 8.623], [1.378, 8.245, 6.639], [3.96, 1.693, 2.337], [8.719, 6.163, 7.547], [0.03, 4.535, 9.516], [9.693, 2.496, 6.899], [10.268, 0.232, 9.652]], "O": [[5.795, 4.07, 5.429], [1.11, 4.667, 5.182], [3.584, 9.08, 4.414], [4.372, 10.267, 2.077], [4.733, 1.523, 10.503], [5.36, 9.559, 6.429], [7.519, 0.085, 2.871], [9.744, 1.697, 0.077], [10.482, 5.829, 3.095], [1.881, 9.032, 2.449], [0.418, 7.786, 0.424], [8.325, 8.007, 7.487], [1.145, 4.753, 0.38], [5.488, 7.316, 5.156], [1.037, 7.408, 4.884], [8.435, 2.495, 2.139], [2.57, 9.07, 10.591], [4.924, 5.779, 7.281], [0.976, 8.364, 8.471], [0.401, 1.827, 5.585], [7.281, 10.142, 8.271], [4.991, 5.348, 2.606], [4.93, 9.169, 9.751], [8.816, 8.584, 2.431], [10.175, 10.6, 3.205], [9.457, 9.079, 9.599], [7.692, 2.917, 7.006], [9.319, 4.26, 0.206], [6.136, 5.699, 0.326], [0.595, 10.474, 0.576], [1.024, 2.798, 2.353], [3.497, 6.925, 9.191], [4.687, 1.538, 7.697], [0.168, 3.954, 7.622], [0.706, 9.859, 5.859], [2.447, 5.072, 2.609], [4.143, 7.381, 0.905], [6.346, 7.687, 1.972], [8.468, 6.523, 0.909], [7.825, 6.293, 3.502], [2.648, 3.152, 6.636], [6.976, 1.94, 4.493], [2.256, 0.644, 7.181], [10.365, 0.831, 7.796], [4.744, 3.948, 9.455], [7.217, 7.812, 9.859], [3.653, 3.109, 3.665], [3.36, 7.826, 6.704], [7.639, 5.3, 8.98], [2.603, 2.385, 9.141], [7.22, 5.9, 6.044], [6.907, 0.076, 0.284], [2.532, 0.655, 3.45], [8.386, 3.993, 4.724], [10.039, 6.39, 9.2], [2.15, 5.635, 7.438], [8.505, 9.388, 4.9], [7.229, 2.66, 10.444], [3.175, 3.109, 0.907], [3.909, 5.486, 4.931], [5.953, 1.956, 1.972], [9.68, 6.073, 5.591]], "Si": [[6.24, 1.484, 0.359], [3.524, 6.468, 7.668], [8.74, 9.901, 3.435], [1.337, 9.106, 0.877], [7.454, 6.243, 10.271], [3.147, 1.919, 7.635], [3.182, 9.938, 3.096], [8.715, 2.833, 0.518], [0.727, 0.564, 6.584], [4.48, 8.489, 5.633], [7.263, 1.668, 2.933], [1.868, 3.942, 1.56], [7.922, 7.286, 2.256], [3.826, 2.864, 10.111], [3.76, 4.711, 3.529], [0.334, 6.007, 4.557], [5.307, 6.436, 1.487], [8.296, 5.607, 4.862], [3.797, 8.14, 10.187], [7.149, 3.208, 5.498], [5.441, 5.703, 5.708], [1.508, 4.308, 6.736], [10.635, 7.858, 9.511], [7.999, 8.829, 8.832]]}}, "run_times": ["melt and quench on the learned potential PET-MAD-S 1.6 (with VASP's single points, to correct its pressure), 6 runs (100 atoms): 4,714 to 4,876 s each on 4 vCPUs (AMD EPYC).", "r²SCAN+rVV10 relaxation in VASP, 6 runs (100 atoms): 342 to 1,594 s each on 16 vCPUs (AMD EPYC).", "r²SCAN response to a field in VASP, 4 runs (100 atoms): 866 to 1,294 s each on 16 vCPUs (AMD EPYC).", "r²SCAN response to a field in VASP (again, by damped steps, as the Born charges had missed their sum rule), 2 runs (100 atoms): 1,289 to 2,583 s each on 16 vCPUs (AMD EPYC).", "r²SCAN+rVV10 force constants in VASP, 4 runs (100 atoms): 325 to 578 s each on 16 vCPUs (AMD EPYC, Intel Xeon).", "r²SCAN+rVV10 elastic constants in VASP, 5 runs (100 atoms): 575 to 1,010 s each on 16 vCPUs (AMD EPYC).", "HSE06 levels in VASP, 4 runs (100 atoms): 136 to 214 s each on 16 vCPUs (AMD EPYC).", "r²SCAN optical spectrum in VASP, 4 runs (100 atoms): 368 to 657 s each on 16 vCPUs (AMD EPYC, Intel Xeon).", "r²SCAN+rVV10 elastic constants in VASP, with no result: 837 s on 16 vCPUs (AMD EPYC)."]}